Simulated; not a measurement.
{"formula": "Mn2PdAu3", "space_group": "Cmmm", "property": "magnetic ground state among collinear orders", "method": {"name": "r²SCAN", "program": "dft", "known_error": "On metals of V to Ni other than oxides and halides in our tests, it told rightly whether a magnet has a net moment or is an antiferromagnet in 82 of 96, made strong magnets' net moments 14% too large on average, and gave moments to 13 of 22 that have no magnetic order. Its competing phases and elements may have used any of our builds. Put on one zero, their energies agreed within 0.13 meV per atom in nine of ten, but about one magnetic run in fifty ended in another state."}, "notes": ["The moments are spins alone, and a site's is that within a sphere whose radius is about 0.4 of its atom's shortest bond.", "The values with spin–orbit coupling rest on a further run, with no atom moved and the spins started along c. All the others leave it out.", "Plain r²SCAN's moments in the antiferromagnetic metals that we tested were about right where the measured ones are large, but 1 to 2 μB too high where those are about 2 μB or less. Plain r²SCAN also gives moments, small or large, to many metals that have no magnetic order.", "r²SCAN's large moments on Mn made several metals' volumes over 5% too large in our tests."], "caution": "Some of these results are doubtful; see the notes after them.", "structure": {"cell": {"a": 4.061, "b": 12.362, "c": 3.896}, "sites": [["Mn", "4i", 0, 0.3386, 0], ["Pd", "2a", 0, 0, 0], ["Au", "2c", 0.5, 0, 0.5], ["Au", "4j", 0, 0.1688, 0.5]], "relaxed_in": "r²SCAN", "starting_structure": "a calculated one from the Alexandria database"}, "values": {"magnetic_order": "antiferromagnetic", "kind_of_order_is_decided_in_this_method": true, "net_moment_μB_per_formula_unit": 0.0, "site_moments_μB": {"Mn": [4.28, -4.28], "Pd": [0.12, -0.12]}, "with_spin_orbit": {"sizes_of_spin_moments_μB": {"Mn": 4.27}}, "without_it_on_the_same_k_points": {"sizes_of_spin_moments_μB": {"Mn": 4.27}}, "list_of_orders": [{"order": "the ground state's order (spins opposed in all of the Mn–Mn pairs at 3.04 Å, all at 3.83 Å and none at 3.97 Å)", "energy_meV_per_magnetic_atom": -49}, {"order": "spins opposed in half of the Mn–Mn pairs at 3.04 Å, none at 3.83 Å and all at 3.97 Å", "energy_meV_per_magnetic_atom": -33}, {"order": "spins opposed in half of the Mn–Mn pairs at 3.04 Å, none at 3.83 Å and none at 3.97 Å", "energy_meV_per_magnetic_atom": -23}, {"order": "spins opposed in none of the Mn–Mn pairs at 3.04 Å, all at 3.83 Å and all at 3.97 Å", "energy_meV_per_magnetic_atom": -16.9}, {"order": "parallel spins", "energy_meV_per_magnetic_atom": 0}]}, "ground_state": {"method": "r²SCAN", "program": "dft", "energy_above_hull_meV_per_atom": 32}, "notes_on_the_results": {"notes": ["By their coarse meshes of k-points, the list's energies can be several meV off.", "Spins are opposed in all of the Mn–Mn pairs at 2.99 Å and in all at 3.90 Å.", "This is the lowest state found from 12 collinear starts. The list's distances and energies, per Mn, are from rougher runs with fewer k-points, on the structure relaxed from parallel spins. With the two compared states relaxed and with the full k-points, this state lies 45 meV per Mn below parallel spins. The list leaves out further states, from −15.8 up."]}}